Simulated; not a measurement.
{"formula": "Rh5In3", "space_group": "Cmmm", "property": "optical response and colour of a metal", "method": {"name": "r²SCAN", "program": "dft", "known_error": "In our tests on 21 metals, its reflectance near 633 nm missed the measured one by 4 percentage points in the median, but by 19 to 28 in copper, TiN and AuAl₂, and in an earlier test by 38 in VN."}, "notes": ["The spectrum is that of independent particles, without local fields or spin–orbit coupling. The free electrons' damping isn't calculated, but taken as 0.1 eV. The transitions between bands are smeared by 0.1 eV, and their lifetimes, which would smooth peaks and dips, are left out.", "A reflectance is a flat surface's at normal incidence, and the colour is that of its mirror reflection in daylight. They and ε are means over polarisations. The film is free-standing and has that mean ε, and the sunlight is AM1.5G. The sphere is far smaller than the wavelength, and a value for a range is a mean over photon energy.", "The lowest plasmon is taken as the first energy at which ε₁ rises through zero with an ε₂ under 2, or under 5 if that zero is sharp."], "structure": {"cell": {"a": 6.904, "b": 8.57, "c": 4.283}, "sites": [["Rh", "2a", 0, 0, 0], ["Rh", "4e", 0.25, 0.25, 0], ["Rh", "4h", 0.2677, 0, 0.5], ["In", "2b", 0.5, 0, 0], ["In", "4j", 0, 0.2282, 0.5]], "relaxed_in": "r²SCAN", "starting_structure": "a calculated one from the Alexandria database"}, "values": {"unscreened_plasma_energy_of_free_electrons_eV": 3.48, "least_unscreened_plasma_energy_over_polarisations_eV": 3.34, "polarisation_of_plasmon_and_onset": "none, as they are those of the mean ε", "lowest_plasmon_eV": null, "interband_onset_eV": null, "reflectance_percent": {"450 nm": 54, "550 nm": 56, "633 nm": 62, "650 nm": 62}, "permittivity_at_633_nm": {"ε1": -6.7, "ε2": 22}, "interband_ε2": {"0.5 eV": 107, "0.75 eV": 67, "1 eV": 43, "1.25 eV": 32, "1.5 eV": 28, "2 eV": 20, "3 eV": 13, "5 eV": 7.5}, "plasmonic_quality_−ε1/ε2_at_633_nm": 0.31, "colour_CIELAB": {"L*": 80, "a*": 3, "b*": 3, "C*": 4}, "sunlight_absorbed_by_an_opaque_piece_percent": 38, "daylight_through_a_10_nm_film_percent": 25, "width_of_hyperbolic_range_eV": 0.0, "absorption_of_a_small_sphere_in_water_um2_per_um3": {"400 to 700 nm": 16, "700 to 1350 nm": 4.6}, "mean_interband_ε2_from_800_to_2500_nm": 51}, "ground_state": {"method": "r²SCAN", "program": "dft", "energy_above_hull_meV_per_atom": 70, "magnetic_order": "none"}, "notes_on_the_results": {"notes": ["The free electrons' plasma energy is 3.48 eV (3.3 along a, 3.4 along b and 3.7 along c). The mean ε₁ first rises through zero at 4.16 eV, but with an ε₂ of 6.4 that is too damped to count as a plasmon. The mean ε has no plasmon up to 24 eV.", "Up to 8 eV, the mean ε₂ of the transitions between bands has a local peak of 8.1 at 4.8 eV. It is already over 1 at 0.3 eV, the lowest energy that is looked at, so no onset is given.", "At 633 nm, depending on the polarisation, it reflects 61% along a, 60% along b and 63% along c, a contrast of 2 points by the unrounded values.", "Between 0.5 and 5 eV, a small sphere of it in water absorbs with its most prominent peak at 3.90 eV, where its cross-section for each volume is 57 μm² per μm³ and ε is −1.4 + 6.3i for the polarisation that absorbs most. The sphere's plasmon needs ε₁ near −3.5 and a small ε₂.", "From 4.82 eV to 5.46 eV, ε₁ is negative for one polarisation and positive for another, and that is the widest of several such stretches. But to count as hyperbolic it has to be larger in size than ε₂ in both, and no such range is 0.05 eV wide. Within that stretch it comes nearest at 5.00 eV, where ε is 0.05 + 8.3i along a, −0.39 + 7.5i along b and 0.35 + 6.8i along c."]}, "run_times": {"this_property": ["r²SCAN single point with independent-particle optics (8 atoms, 490 k-points, 245-point k-mesh for the optics, 127 bands, k·p interpolation between the k-points): 73 s on 4 vCPUs (AMD EPYC)."]}}